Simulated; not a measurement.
{"formula": "Rb3CuO2", "space_group": "P2_1/c", "property": "orbital make-up of the electronic states", "method": {"name": "r²SCAN, with Löwdin's projections of the states", "program": "our DFT code", "known_error": "In our tests on 61 crystals, our DFT code and VASP agreed within 0.05 eV on a centre and 1 point on a share nine times in ten, but another choice of orbitals often changes a share by 10 to 60% of itself, and typically moves a centre by 0.1 eV, or by 0.3 for an early metal's d and 0.7 for a metal's p."}, "notes": ["Our DFT code projects the states on free atoms' orbitals, made orthogonal by Löwdin's method, and our own script averages over energy, so counts and shares are approximate.", "A shell's centre is the mean energy of the middle 80% of its filled states, over all its element's atoms, and its marks are the means around their 10% and 90% points. Its count includes its share of the bonds, so a formally empty shell has one too.", "What a shell has below the lowest energy that is counted, as in the 2s bands of N, O and F, is left out, so its count can be short.", "Energies are from the valence-band top, and states are counted down to −12 eV, or −17 for Rb 4p. A shell may have gaps between its marks, so its centre is a mean and needn't be a level. Weight in a distant band can pull a mark far out, and the centre too.", "The shares of the highest filled and the lowest empty state are means over any states that are degenerate with them. Those within 0.3 eV can differ, since a flatter band nearby can outweigh that state.", "These states are calculated without spin–orbit coupling, which would split Rb 4p.", "The remaining notes are on the crystal's structure and ground state.", "r²SCAN puts Cu's and Ag's filled d levels too high, so such a compound's gap is typically 0.8 to 1.5 eV too narrow, and can close."], "caution": "Some of these results are doubtful; see the notes after them.", "structure": {"cell": {"a": 6.723, "b": 9.668, "c": 9.404, "beta": 111.98}, "sites": [["Rb", "4e", 0.2368, 0.0228, 0.3749], ["Rb", "4e", 0.2542, 0.0338, 0.9954], ["Rb", "4e", 0.2579, 0.7084, 0.1872], ["Cu", "4e", 0.2093, 0.1796, 0.673], ["O", "4e", 0.0079, 0.699, 0.3786], ["O", "4e", 0.4311, 0.0619, 0.7224]], "relaxed_in": "r²SCAN", "starting_structure": "a measured one from the Crystallography Open Database"}, "values": {"filled_shells": {"Rb 4p": {"electrons_per_atom": 5.9, "centre_eV": -11.59, "lower_mark_eV": -12.1, "upper_mark_eV": -11.1}, "Cu 3d": {"electrons_per_atom": 9.5, "centre_eV": -1.72, "lower_mark_eV": -3.3, "upper_mark_eV": -0.1}, "O 2p": {"electrons_per_atom": 5.3, "centre_eV": -2.11, "lower_mark_eV": -3.8, "upper_mark_eV": -0.1}}, "shares_within_0.3_eV_of_the_valence_band_top_percent": {"O 2p": 49, "Cu 3d": 46, "the rest": 5}, "shares_within_0.3_eV_of_the_conduction_band_bottom_percent": {"Cu 3d": 16, "O 2p": 9, "the rest": 75}, "shares_of_the_highest_filled_state_percent": {"O 2p": 53, "Cu 3d": 43, "the rest": 4}, "shares_of_the_lowest_empty_state_percent": {"Cu 3d": 20, "O 2p": 7, "the rest": 73}}, "ground_state": {"method": "r²SCAN", "program": "our DFT code", "energy_above_hull_meV_per_atom": 0, "magnetic_order": "none"}, "notes_on_the_results": {"notes": ["The highest energy at which Rb 4p holds most of the states is −11.03 eV, and the next band begins 6.85 eV above that.", "The rest of the states lies in shells that aren't named, such as most elements' outer s, or in no orbital, as between the atoms. At the conduction-band bottom it is so large that the named shells are a poor description. Most metals' empty p shells aren't projected on, so their neighbours' counts and shares take in part of that weight."]}, "run_times": {"this_property": ["Our DFT code, r²SCAN single point with density of states (24 atoms, 36 k-points, 378-point k-mesh for the density of states): 83 s on 16 vCPUs (AMD EPYC)."]}}